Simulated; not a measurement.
{"formula": "Zr4Ti2C3Sb3", "space_group": "C2/c", "property": "relaxed structure and formation energy", "method": {"name": "r²SCAN", "program": "dft", "known_error": "On compounds other than oxides and halides in our tests, it missed measured formation enthalpies by 0.06 eV per atom and volumes by 1.6% on average. Its competing phases and elements may have used any of our builds. Put on one zero, their energies agreed within 0.13 meV per atom in nine of ten, but about one magnetic run in fifty ended in another state."}, "notes": ["A learned potential took the relaxation's first steps, and DFT finished it. No distortion of lower symmetry was looked for, except any that an order of spins or orbitals brings, so the crystal may be unstable against one.", "The values with spin–orbit coupling rest on a further run, with no atom moved. All the others leave it out.", "The hull is built from a list of measured and predicted phases of these elements, in the same method. Most of those were relaxed by a learned potential and then loosely by DFT, which in a few left the potential's cell as it was.", "In our tests the cohesive energies of 22 transition metals missed by 0.4 eV per atom on average, and a compound carries its elements' errors in proportion.", "The states at the Fermi level are averaged over about 0.1 eV.", "A label such as Zr1 counts that element's sites, in the structure's order.", "Our list of phases has no other structure of this formula, so none was compared."], "structure": {"cell": {"a": 10.169, "b": 5.869, "c": 14.101, "beta": 103.87}, "sites": [["Zr", "8f", 0.1132, 0.0824, 0.0891], ["Zr", "8f", 0.2198, 0.0837, 0.4109], ["Ti", "8f", 0.0573, 0.4166, 0.9208], ["C", "4c", 0.25, 0.25, 0], ["C", "8f", 0.0802, 0.2592, 0.5], ["Sb", "4e", 0, 0.8959, 0.25], ["Sb", "8f", 0.1565, 0.4265, 0.2497]], "relaxed_in": "r²SCAN", "before_relaxation": {"source": "a calculated one from the Open Quantum Materials Database", "space_group": "C2/c", "cell": {"a": 10.156, "b": 5.853, "c": 14.243, "beta": 103.74}, "sites": [["Zr", "8f", 0.1132, 0.0826, 0.0888], ["Zr", "8f", 0.2199, 0.0838, 0.4112], ["Ti", "8f", 0.0574, 0.4163, 0.9212], ["C", "4c", 0.25, 0.25, 0], ["C", "8f", 0.0802, 0.2591, 0.5], ["Sb", "4e", 0, 0.8979, 0.25], ["Sb", "8f", 0.1569, 0.427, 0.2496]]}}, "values": {"formation_energy_eV_per_atom": -0.836, "energy_above_hull_meV_per_atom": 68, "cohesive_energy_eV_per_atom": 6.05, "band_gap_eV": 0.0, "states_at_fermi_level_per_eV_per_atom": 0.53, "unenhanced_sommerfeld_coefficient_mJ_per_K2_per_mol_of_atoms": 1.25, "density_g_per_cm3": 7.01, "volume_Å3_per_atom": 17.02, "magnetic_order": "none", "formation_energy_with_spin_orbit_eV_per_atom": -0.836, "band_gap_with_spin_orbit_eV": 0.0, "states_at_fermi_level_with_spin_orbit_per_eV_per_atom": 0.53, "dimensions_of_bonding": 3, "is_polar": false, "nearest_neighbours_Å": {"Ti–C": 2.19, "Zr–C": 2.31, "Ti–Sb": 2.97}, "neighbours": {"Zr1 and Zr2": "3 C at 2.31 to 2.35 Å, 3 Sb at 2.99 Å, 4 Ti at 3.02 to 3.40 Å and 5 Zr at 3.12 to 3.40 Å", "Ti": "3 C (2 at 2.19 and 1 at 2.23 Å), 1 Ti at 2.92 Å, 3 Sb (2 at 2.97 and 1 at 2.98 Å) and 8 Zr at 3.02 to 3.40 Å", "C1": "2 Ti at 2.23 Å and 4 Zr at 2.31 Å [CTi₂Zr₄ octahedron, angles 84 to 96°]", "C2": "2 Ti at 2.19 Å and 4 Zr (2 at 2.31 and 2 at 2.35 Å) [CTi₂Zr₄ octahedron, angles 83 to 98°]", "Sb1 and Sb2": "2 Ti at 2.97 to 2.98 Å, 4 Zr at 2.99 Å and 6 Sb at 3.18 to 3.50 Å"}, "lowest_mixture_of_other_formulas": [{"formula": "ZrSb", "space_group": "Cmcm", "share_of_atoms": 0.417, "formation_energy_eV_per_atom": -0.814, "structure_is_from": "the Materials Project"}, {"formula": "TiC", "space_group": "Fm-3m", "share_of_atoms": 0.333, "formation_energy_eV_per_atom": -0.98, "structure_is_from": "the Materials Project"}, {"formula": "Zr3C2Sb", "space_group": "P6_3/mmc", "share_of_atoms": 0.25, "formation_energy_eV_per_atom": -0.952, "structure_is_from": "OQMD"}], "energy_above_that_mixture_meV_per_atom": 68}, "notes_on_the_results": {"notes": ["Through its 3 C, each Zr shares edges with 2 Zr and 1 Ti, and corners with 5 Zr (Zr–C–Zr 93 to 180°) and 4 Ti. Through its 3 C, Ti shares edges with 2 Zr and 1 Ti, and corners with 8 Zr and 1 Ti (Ti–C–Ti 180°). That count leaves out Sb.", "The formation energy is relative to ω-Zr (lower in r²SCAN than its usual form), ω-Ti (lower in r²SCAN than its usual form), graphite and rhombohedral Sb.", "No lower state came from starting with parallel or opposed spins."]}, "run_times": {"relaxation_and_ground_state": ["The learned potential PET-MAD, first guess at the structure, which DFT may not use (24 atoms): 9 s on 4 vCPUs (AMD EPYC).", "r²SCAN single point, 12 runs: from 7 s (24 atoms, 32 k-points, spin-polarised) to 40 s (48 atoms, 48 k-points, spin-polarised, light settings) on 16 vCPUs, summing to 4.4 min.", "r²SCAN relaxation, 2 runs (24 atoms): 42 s (120 k-points, 7 steps) and 49 s (243 k-points, 5 steps) on 16 vCPUs (Intel Xeon).", "r²SCAN single point with band energies (24 atoms, 120 k-points, bands at 169 k-points): 43 s on 16 vCPUs (Intel Xeon).", "r²SCAN single point with density of states (24 atoms, 50 k-points, 400-point k-mesh for the density of states): 52 s on 16 vCPUs (Intel Xeon).", "r²SCAN+SOC single point with density of states (24 atoms, 50 k-points, 400-point k-mesh for the density of states): 78 s on 16 vCPUs (Intel Xeon).", "Together these used 2.4 vCPU-hours."]}}